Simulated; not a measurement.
{"formula": "SrMgRu2Ge2", "space_group": "P4mm", "property": "band gap", "method": {"name": "HSE06, without phonons or spin–orbit coupling", "program": "dft", "known_error": "In our tests HSE06 closed several narrow gaps, of up to 0.3 eV, and an optical one of 0.75 eV. A zero can also be false where the real crystal has a lower symmetry."}, "structure": {"cell": {"a": 4.308, "c": 6.589}, "sites": [["Sr", "1a", 0, 0, 0], ["Mg", "1b", 0.5, 0.5, 0.3714], ["Ru", "2c", 0.5, 0, 0.645], ["Ge", "1a", 0, 0, 0.4774], ["Ge", "1b", 0.5, 0.5, 0.8409]], "relaxed_in": "r²SCAN", "starting_structure": "a calculated one from the Open Quantum Materials Database"}, "values": {"band_gap_eV": 0.0}, "ground_state": {"method": "r²SCAN", "program": "dft", "energy_above_hull_meV_per_atom": 53, "band_gap_eV": 0.0, "magnetic_order": "none"}, "run_times": {"this_property": ["HSE06 single point with band energies (6 atoms, 128 k-points, bands at 4 k-points): 20 s on 16 vCPUs (AMD EPYC)."]}}